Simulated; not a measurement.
{"formula": "Sr2CaAg9", "space_group": "R-3m", "property": "relaxed structure and formation energy", "method": {"name": "r²SCAN", "program": "dft", "known_error": "On alloys and other crystals with few anions or none in our tests, it missed measured formation enthalpies by 0.05 eV per atom and volumes by 1.5% on average. Its competing phases and elements may have used any of our builds. Put on one zero, their energies agreed within 0.13 meV per atom in nine of ten, but about one magnetic run in fifty ended in another state."}, "notes": ["A learned potential took the relaxation's first steps, and DFT finished it. No distortion of lower symmetry was looked for, except any that an order of spins or orbitals brings, so the crystal may be unstable against one.", "The hull is built from a list of measured and predicted phases of these elements, in the same method. Most of those were relaxed by a learned potential and then loosely by DFT, which in a few left the potential's cell as it was.", "In our tests the cohesive energies of 22 transition metals missed by 0.4 eV per atom on average, and a compound carries its elements' errors in proportion.", "The states at the Fermi level are averaged over about 0.1 eV.", "A label such as Ag1 counts that element's sites, in the structure's order.", "The formation energy is relative to fcc Sr (ferromagnetic in r²SCAN, unlike the real metal; the moments lower that metal by about 8 meV per Sr atom), fcc Ca and fcc Ag.", "Our list of phases has no other structure of this formula, so none was compared."], "values": {"formation_energy_eV_per_atom": -0.193, "energy_above_hull_meV_per_atom": 42, "cohesive_energy_eV_per_atom": 2.82, "band_gap_eV": 0.0, "states_at_fermi_level_per_eV_per_atom": 0.34, "unenhanced_sommerfeld_coefficient_mJ_per_K2_per_mol_of_atoms": 0.81, "density_g_per_cm3": 7.37, "volume_Å3_per_atom": 22.26, "magnetic_order": "none", "dimensions_of_bonding": 3, "is_polar": false, "nearest_neighbours_Å": {"Ag–Ag": 2.82, "Sr–Ag": 3.29, "Ca–Ag": 3.3}, "neighbours": {"Sr": "12 Ag (6 at 3.29, 3 at 3.39 and 3 at 3.58 Å), 3 Sr at 3.65 Å and 1 Ca at 3.94 Å", "Ca": "18 Ag (6 at 3.30 and 12 at 3.67 Å) and 2 Sr at 3.94 Å", "Ag1": "6 Ag at 2.92 Å and 6 Sr at 3.39 Å [icosahedron]", "Ag2": "9 Ag (3 at 2.82, 3 at 2.85 and 3 at 3.30 Å) and 3 Ca at 3.30 Å", "Ag3": "7 Ag at 2.82 to 2.92 Å, 3 Sr (2 at 3.29 and 1 at 3.58 Å) and 2 Ca at 3.67 Å [icosahedron]"}, "lowest_mixture_of_other_formulas": [{"formula": "Ca2Ag7", "space_group": "Cmcm", "share_of_atoms": 0.375, "formation_energy_eV_per_atom": -0.218, "structure_is_from": "the Materials Project"}, {"formula": "SrAg2", "space_group": "Imma", "share_of_atoms": 0.375, "formation_energy_eV_per_atom": -0.287, "structure_is_from": "the Materials Project"}, {"formula": "SrAg5", "space_group": "P6/mmm", "share_of_atoms": 0.25, "formation_energy_eV_per_atom": -0.181, "structure_is_from": "the Materials Project"}], "energy_above_that_mixture_meV_per_atom": 42}, "structure": {"cell": {"a": 5.722, "c": 28.262}, "sites": [["Sr", "6c", 0, 0, 0.1394], ["Ca", "3a", 0, 0, 0], ["Ag", "3b", 0, 0, 0.5], ["Ag", "6c", 0, 0, 0.3328], ["Ag", "18h", 0.1665, 0.8335, 0.2518]], "relaxed_in": "r²SCAN", "before_relaxation": {"source": "a calculated one from the Alexandria database", "space_group": "R-3m", "cell": {"a": 5.771, "c": 28.664}, "sites": [["Sr", "6c", 0, 0, 0.1393], ["Ca", "3a", 0, 0, 0], ["Ag", "3b", 0, 0, 0.5], ["Ag", "6c", 0, 0, 0.3329], ["Ag", "18h", 0.1663, 0.8337, 0.2516]]}}, "notes_on_the_results": {"notes": ["No lower state came from starting with parallel spins."]}, "run_times": {"relaxation_and_ground_state": ["The learned potential PET-MAD, first guess at the structure, which DFT may not use (12 atoms): 14 s on 4 vCPUs (AMD EPYC).", "r²SCAN single point, 5 runs (12 atoms): from 8 s (108 k-points, light settings) to 27 s (108 k-points, spin-polarised, light settings) on 4 vCPUs, summing to 89 s.", "r²SCAN relaxation (12 atoms, 196 k-points, 5 steps): 8 s on 16 vCPUs (AMD EPYC).", "r²SCAN single point with band energies (12 atoms, 196 k-points, bands at 98 k-points): 17 s on 16 vCPUs (Intel Xeon).", "Together these used 14 vCPU-minutes."]}}